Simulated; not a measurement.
{"formula": "Mg2CrIr5B2", "space_group": "P4/mbm", "property": "Bader charges", "method": {"name": "r²SCAN, with Bader's analysis of the density", "program": "our DFT code", "known_error": "In our tests on over 100 crystals, our DFT code's and VASP's mean charges of an element differed by 0.01 e in the median, and by about 0.3 e at most, in perchlorates, where our DFT code's match a calculation with all the electrons."}, "notes": ["Sites are numbered by element in the order of the structure's list, and are given only where an element's atoms differ by 0.05 e or more.", "A Bader charge is not an oxidation state: in a salt it's usually smaller, and in an alloy it also counts how the atoms share the space.", "Our own script averages the atoms' charges, and gives any maximum of the density on a bond between two like atoms of a non-metal or metalloid to those atoms.", "Electrons between the atoms, as in an electride, count as an atom's unless the density has a maximum there.", "The values leave out spin–orbit coupling.", "The remaining notes are on the crystal's structure and ground state.", "r²SCAN can give a metal moments that are too large, or that the real one lacks, and can choose the wrong order."], "values": {"mean_charges_e": {"Mg": 1.66, "Cr": 1.03, "Ir": -0.93, "B": 0.14}, "charges_of_unlike_sites_e": {"Ir1": -0.78, "Ir2": -0.96}, "mean_basin_volumes_Å3": {"Mg": 5.1, "Cr": 9.2, "Ir": 19.5, "B": 6.3}}, "structure": {"cell": {"a": 9.431, "c": 2.91}, "sites": [["Mg", "4g", 0.1771, 0.6771, 0], ["Cr", "2a", 0, 0, 0], ["Ir", "2c", 0, 0.5, 0.5], ["Ir", "8j", 0.0711, 0.2155, 0.5], ["B", "4g", 0.3755, 0.8755, 0]], "relaxed_in": "r²SCAN", "starting_structure": "a calculated one from the Materials Project"}, "ground_state": {"method": "r²SCAN", "program": "our DFT code", "energy_above_hull_meV_per_atom": 0, "magnetic_order": "antiferromagnetic"}, "run_times": {"this_property": ["Our DFT code, r²SCAN single point with Bader charges (40 atoms, 180 k-points, spin-polarised): 2.1 min on 16 vCPUs (AMD EPYC)."]}}